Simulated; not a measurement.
{"formula": "Ca2YGa4", "space_group": "Immm", "property": "plasma frequency and Fermi velocity", "method": {"name": "r²SCAN", "program": "The DFT code and BoltzTraP2 26.3.1", "known_error": "In our tests on 28 metals, its plasma frequencies missed the measured ones by 13% in the median and were mostly too high, most of all in the magnets Fe and FeSn, at 1.7 and 2.6 times the measured."}, "notes": ["BoltzTraP2 interpolated the bands from 229 irreducible k-points. The sums over the Fermi surface are at 300 K, without spin–orbit coupling. The plasma frequency is Drude's, unscreened. All electrons are taken to have one mean free path λ, which isn't calculated. Correlations that make electrons heavier are left out."], "values": {"plasma_frequency_eV": 3.16, "rms_fermi_velocity_1e5_m_per_s": 4.7, "resistivity_times_mean_free_path_1e-16_ohm_m2": 24.7, "lowest_plasma_frequency_eV": 1.74, "highest_plasma_frequency_eV": 4.09, "resistivity_times_mean_free_path_along_best_axis_1e-16_ohm_m2": 15.5, "resistivity_times_mean_free_path_along_worst_axis_1e-16_ohm_m2": 67.8}, "structure": {"cell": {"a": 4.25, "b": 4.195, "c": 18.669}, "sites": [["Ca", "4i", 0, 0, 0.315], ["Y", "2b", 0, 0.5, 0.5], ["Ga", "4i", 0, 0, 0.1369], ["Ga", "4j", 0.5, 0, 0.4353]], "relaxed_in": "r²SCAN", "starting_structure": "a calculated one from the Alexandria database"}, "ground_state": {"method": "r²SCAN", "program": "dft", "energy_above_hull_meV_per_atom": 0, "magnetic_order": "none"}, "notes_on_the_results": {"notes": ["The plasma frequency is 4.09 eV along a, 3.19 along b and 1.74 along c, with a root mean square of 3.16. On their own k-mesh, these sums have 0.41 states per eV and atom at the Fermi level.", "The resistivity times λ is 15.5 × 10⁻¹⁶ Ω m² along a, 23.8 along b and 67.8 along c, with a harmonic mean of 24.7."]}, "run_times": {"this_property": ["r²SCAN single point with band energies (7 atoms, 320 k-points, bands at 82 k-points): 24 s on 4 vCPUs (AMD EPYC).", "r²SCAN single point with band energies, 2 runs (7 atoms, 320 k-points): 11 s (bands at 320 k-points) and 13 s (bands at 229 k-points) on 16 vCPUs (AMD EPYC).", "BoltzTraP2, band interpolation and Boltzmann transport, 2 runs (7 atoms, 6 bands): 5 s (82 irreducible k-points) and 6 s (229 irreducible k-points) on 4 vCPUs (AMD EPYC).", "Together these used 8.7 vCPU-minutes."]}}